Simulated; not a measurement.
{"formula": "Ag14InBi", "space_group": "P4/mmm", "property": "orbital make-up of the electronic states", "method": {"name": "r²SCAN, with Löwdin's projections of the states", "program": "our DFT code", "known_error": "In our tests on 61 crystals, our DFT code and VASP agreed within 0.05 eV on a centre and 1 point on a share nine times in ten, but another choice of orbitals often changes a share by 10 to 60% of itself, and typically moves a centre by 0.1 eV, or by 0.3 for an early metal's d and 0.7 for a metal's p."}, "notes": ["Our DFT code projects the states on free atoms' orbitals, made orthogonal by Löwdin's method, and our own script averages over energy, so counts and shares are approximate.", "A shell's centre is the mean energy of the middle 80% of its filled states, over all its element's atoms, and its marks are the means around their 10% and 90% points. Its count includes its share of the bonds, so a formally empty shell has one too.", "Energies are from the Fermi level, and states are counted down to −12 eV, or −17 for In 5s, In 5p, Bi 6s and Bi 6p. A shell may have gaps between its marks, so its centre is a mean and needn't be a level. Weight in a distant band can pull a mark far out, and the centre too.", "Densities of states are of both spins, and are converged to about 5%, except beside narrow peaks and in dips. Those at the Fermi level are averaged over about 0.1 eV, so beside a steep edge they take in its tail.", "These states are calculated without spin–orbit coupling, which would split Bi 6p and In 5p."], "caution": "Some of these results are doubtful; see the notes after them.", "values": {"filled_shells": {"Ag 4d": {"electrons_per_atom": 9.9, "centre_eV": -4.83, "lower_mark_eV": -6.1, "upper_mark_eV": -3.6}, "In 5s": {"electrons_per_atom": 1.5, "centre_eV": -5.78, "lower_mark_eV": -8.0, "upper_mark_eV": -1.2}, "In 5p": {"electrons_per_atom": 2.6, "centre_eV": -3.26, "lower_mark_eV": -6.3, "upper_mark_eV": -0.4}, "Bi 6s": {"electrons_per_atom": 1.9, "centre_eV": -11.15, "lower_mark_eV": -12.2, "upper_mark_eV": -3.1}, "Bi 6p": {"electrons_per_atom": 3.7, "centre_eV": -3.59, "lower_mark_eV": -6.5, "upper_mark_eV": -0.6}}, "states_at_the_fermi_level_per_eV_per_atom": 0.3, "mean_states_per_eV_per_atom_in_ranges_from_the_fermi_level": {"−1.5 to 0 eV": 0.27, "−0.3 to 0 eV": 0.3, "0 to 0.3 eV": 0.27, "0 to 1.5 eV": 0.27}, "shares_at_the_fermi_level_percent": {"In 5p": 17, "Ag 4d": 13, "Bi 6p": 13, "In 5s": 2, "Bi 6s": 1, "the rest": 54}, "states_at_the_fermi_level_per_eV_per_atom_of_its_element": {"Ag 4d": 0.044, "In 5s": 0.099, "In 5p": 0.82, "Bi 6s": 0.031, "Bi 6p": 0.6}}, "structure": {"cell": {"a": 6.003, "c": 8.162}, "sites": [["Ag", "1a", 0, 0, 0], ["Ag", "1c", 0.5, 0.5, 0], ["Ag", "2e", 0, 0.5, 0.5], ["Ag", "2f", 0, 0.5, 0], ["Ag", "8r", 0.2458, 0.2458, 0.2393], ["In", "1b", 0, 0, 0.5], ["Bi", "1d", 0.5, 0.5, 0.5]], "relaxed_in": "r²SCAN", "starting_structure": "a calculated one from the Alexandria database"}, "ground_state": {"method": "r²SCAN", "program": "our DFT code", "energy_above_hull_meV_per_atom": 43, "magnetic_order": "none"}, "notes_on_the_results": {"notes": ["Within 1.5 eV of the Fermi level the density of states, per eV and atom and averaged over about 0.1 eV, is highest (0.32) at −0.10 eV. Within 1.5 eV of the Fermi level it is lowest (0.20) at the lower end of that range.", "The rest of the states lies in shells that aren't named, such as most elements' outer s, or in no orbital, as between the atoms. At the Fermi level it is so large that the named shells are a poor description. Most metals' empty p shells aren't projected on, so their neighbours' counts and shares take in part of that weight."]}, "run_times": {"this_property": ["Our DFT code, r²SCAN single point with density of states (16 atoms, 180 k-points, 968-point k-mesh for the density of states): 32 s on 16 vCPUs (Intel Xeon)."]}}